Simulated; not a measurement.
{"formula": "TiOCl", "space_group": "Pmmn", "property": "the elastic constants, and the bulk, shear and Young's moduli, in a hybrid", "method": {"name": "small strains in a hybrid, starting from the crystal as relaxed in PBE0", "program": "dft", "run_in": "PBE0", "as_run": ["The DFT code strained the relaxed crystal in PBE0. Its stresses aren't corrected for its coarse k-mesh, since we make no such correction for a magnetic insulator."], "by_quantity": ["bulk modulus: PBE0, Hill's mean"], "in_general": "The crystal is strained slightly along each independent direction, in the hybrid that relaxed it and its own magnetic order. Each cell's atoms are relaxed on a coarse k-mesh, and r²SCAN's change of stress on a fine one corrects for that, except in a magnetic or correlated insulator, or where a strain nearly closes r²SCAN's gap. The moduli are Hill's means at 0 K. The DFT code relaxes the crystal and each strained cell's atoms, and gives the stresses. Our own scripts combine them and fit the constants."}, "notes": ["The DFT code strained the relaxed crystal in PBE0. Its stresses aren't corrected for its coarse k-mesh, since we make no such correction for a magnetic insulator."], "caution": "Some of these results are doubtful; see the notes after them.", "values": {"bulk_modulus_in_GPa": 20, "shear_modulus_in_GPa": 14, "Young's_modulus_in_GPa": 35}, "structure": {"origin_choice": 2, "cell": {"a": 3.405, "b": 3.772, "c": 8.969}, "sites": [["Ti", "2a", 0.25, 0.25, 0.106], ["O", "2b", 0.25, 0.75, 0.0483], ["Cl", "2b", 0.25, 0.75, 0.7038]], "relaxed_in": "PBE0", "starting_structure": "a measured one from the Crystallography Open Database"}, "notes_on_the_results": {"notes": ["Elastic constants in GPa (atoms relaxed under strains of about 1%, x along a and y in the plane of a and b, averaged over magnetic domains): C₁₁ = 89.8, C₁₂ = 25.2, C₁₃ = 1.0, C₂₂ = 190, C₂₃ = 0.9, C₃₃ = 2.6, C₄₄ = 0.6, C₅₅ = 1.0, C₆₆ = 48.4.", "A polycrystal, by Hill's mean: bulk modulus 20.0 GPa, shear modulus 14.3 GPa, Young's modulus 34.7 GPa, Poisson's ratio 0.21. The crystal is so anisotropic that the mean is only a rough guide, since Reuss's and Voigt's bounds put the bulk modulus between 2.6 and 37.4 GPa and the shear modulus between 1.6 and 27.0 GPa."]}, "run_times": {"this_calculation": ["PBE0 relaxation in a fixed cell for the elastic constants, 9 runs (12 atoms, 36 k-points, spin-polarised): from 23 s (1 step) to 59 s (5 steps) on 16 vCPUs (AMD EPYC), summing to 6.0 min."]}}